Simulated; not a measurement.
{"formula": "Sr2Pt4Ge3Sb", "space_group": "P-4m2", "property": "Mössbauer parameters", "of": {"nucleus": "121Sb"}, "method": {"name": "r²SCAN", "program": "dft", "known_error": "In our tests its isomer shifts missed 16 measured ones by 0.5 mm/s on average, and its quadrupole couplings missed 83 measured ones of various elements, three of them Sb's, by 10% in the median."}, "notes": ["The parameters are for atoms at rest. Velocities are for the γ ray of 37.13 keV. The coupling is eQVzz, for the ground level's tabulated quadrupole moment Q of −543 mb (Stone, IAEA, INDC(NDS)-0833, 2021).", "The isomer shift is against InSb, from the density at the nucleus by a straight line that is fitted to the measured shifts of 16 sites. In our tests that line put InSb itself at +0.47 mm/s, and not at zero. How well it ranks similar crystals hasn't been tested.", "Spin–orbit coupling is left out, which can move the gradients at and beside Pt and Sb. In our tests it moved some heavy elements' by next to nothing, and Bi's in Bi₂Se₃ by over half."], "values": {"sites": {"Sb": {"isomer_shift_mm_per_s": 0.86, "quadrupole_coupling_mm_per_s": 6.84, "Vzz_1e21_V_per_m2": -15.6, "asymmetry": 0, "Vzz_axis": "along c"}}}, "structure": {"cell": {"a": 4.526, "c": 10.075}, "sites": [["Sr", "2g", 0, 0.5, 0.2456], ["Pt", "1a", 0, 0, 0], ["Pt", "1b", 0.5, 0.5, 0], ["Pt", "2g", 0, 0.5, 0.6343], ["Ge", "1c", 0.5, 0.5, 0.5], ["Ge", "2g", 0, 0.5, 0.8825], ["Sb", "1d", 0, 0, 0.5]], "relaxed_in": "r²SCAN", "starting_structure": "a calculated one from the Alexandria database"}, "ground_state": {"method": "r²SCAN", "program": "dft", "energy_above_hull_meV_per_atom": 31, "magnetic_order": "none"}, "notes_on_the_results": {"notes": ["By Löwdin's projections, Sb's valence shell holds 1.52 s and 3.31 p electrons, of which the p orbital along the axis of Vzz holds 1.23 electrons, and the two across it 1.04 each on average. These counts move charge from anions to cations, so they compare only between sites with like neighbours, and to about 0.03 electron. In our tests an imbalance of under 0.2 electron followed the gradient poorly. In a few test crystals an s electron was worth about −19 mm/s of shift, and a p electron +1."]}, "run_times": {"this_property": ["r²SCAN single point with electric field gradients, 2 runs (10 atoms): 21 s (968 k-points) and 27 s (1,960 k-points) on 16 vCPUs (AMD EPYC).", "r²SCAN single point (10 atoms, 432 k-points): 44 s on 4 vCPUs (AMD EPYC).", "Together these used 16 vCPU-minutes."]}}